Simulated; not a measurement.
{"formula": "Cu2Al2Te3S", "space_group": "C2", "property": "point defect", "of": {"defect": "F on S's site"}, "method": {"name": "HSE06 supercell at one k-point, with the atoms held where r²SCAN+rVV10 left them after a search in PBEsol, and corrected for its size", "program": "VASP 6.6.1, with our DFT code for the band gap and the permittivities, and pydefect 0.10.1 for the correction", "known_error": "Twenty donors' levels were 0.13 eV from measured ones on average, but the eight deeper than 0.1 eV were 0.3 off and the worst 1.2."}, "notes": ["Charges from +1 to −1 were calculated, in a supercell of 48 atoms whose images lie 10.9 Å apart. There, at one mean-value k-point, away from Γ, VASP relaxed eleven defect structures with PBEsol, and then, with r²SCAN+rVV10, the best at each charge that the defect held. A relaxation stops, often at its first step in the second functional, once it is predicted to gain under 4 meV more in the first or 8 meV in the second, and that gain is counted. One that runs out of steps may have up to 50 meV left. The size correction (after Kumagai and Oba) uses a static permittivity of 9.6 to 10.1 by axis.", "Only the nearest neighbours are listed, so longer bonds may be left out.", "The remaining notes are on the crystal's structure and ground state.", "r²SCAN+rVV10 puts Cu's and Ag's filled d levels too high, so such a compound's gap is typically 0.6 to 1.1 eV too narrow, and can close."], "caution": "Some of these results are doubtful; see the notes after them.", "values": {"host_band_gap_eV": 2.06, "stable_charges": [1, -1], "transition_levels": [{"charges": "+1/-1", "above_valence_band_eV": 1.22, "below_conduction_band_eV": 0.84}]}, "structure": {"cell": {"a": 12.879, "b": 5.823, "c": 5.836, "beta": 116.21}, "sites": [["Cu", "4c", 0.1137, 0, 0.8369], ["Al", "4c", 0.1178, 0.4522, 0.387], ["Te", "2a", 0, 0.7277, 0], ["Te", "4c", 0.2496, 0.7212, 0.7611], ["S", "2b", 0, 0.229, 0.5]], "relaxed_in": "r²SCAN+rVV10", "starting_structure": "a calculated one from the Open Quantum Materials Database"}, "ground_state": {"method": "r²SCAN+rVV10", "program": "our DFT code", "energy_above_hull_meV_per_atom": 33, "magnetic_order": "none"}, "notes_on_the_results": {"notes": ["VASP then ran HSE06 on three of the defect's structures and on the perfect cell, with the atoms held. Those are the states that were stable in r²SCAN or might become so, and the hybrid hasn't tested any other charge. The valence-band top is the perfect cell's highest level, moved by r²SCAN's step from its k-point to the true top, and the gap of 2.1 eV is HSE06's by our DFT code. These values leave out spin–orbit coupling, which narrows the ground state's gap by 0.07 eV.", "As the Fermi level rises through the gap, the defect's charge goes from +1 to −1. (+1/−1) lies 1.22 eV above the valence-band top and 0.84 eV below the conduction-band bottom. It takes more than one electron at once (negative U), and there the charge 0 lies 0.27 eV higher.", "Counting from the valence-band top, the study from r²SCAN+rVV10's energies, in the same gap, has (+1/−1) at 1.26 eV.", "At a charge of +1, it has 2 Al at 1.86 Å, where S had 2 Cu at 2.29 Å and 2 Al at 2.30 Å (of which 2 Cu are now 3.74 to 3.77 Å away), and lies 0.9 Å off the site, and 2 Cu atoms have moved 0.8 to 0.9 Å away from the defect's site. At a charge of −1, it has 1 Al at 1.74 Å and 1 Cu at 2.44 Å, where S had 2 Cu at 2.29 Å and 2 Al at 2.30 Å (of which 1 Cu is now 2.58 Å away and 1 Al is now 3.16 Å away), and lies 1.1 Å off the site, and one Al atom has moved 0.8 Å towards the defect's site.", "Not every starting structure settled in the search for a distortion that traps an electron at a charge of +1, so a lower state at a charge of 0 may have been missed."]}, "run_times": {"this_property": ["Our DFT code, r²SCAN single point, 2 runs (8 atoms): 8 s (48 k-points) and 55 s (200 k-points) on 4 vCPUs.", "Our DFT code, r²SCAN single point with band energies, 3 runs (8 atoms): from 7 s (48 k-points, bands at 20 k-points) to 31 s (48 k-points, bands at 106 k-points) on 4 vCPUs, summing to 51 s.", "Our DFT code, HSE06 single point with band energies (8 atoms, 75 k-points, bands at 3 k-points): 91 s on 16 vCPUs (AMD EPYC).", "Our DFT code, r²SCAN DFPT Γ-point phonons, permittivity and Born charges with their ground state (8 atoms, 128 k-points, further k-points of its own for the field's response): 1.9 min on 16 vCPUs (AMD EPYC).", "pydefect, finite-size charge corrections, 16 runs: 2 to 3 s each on 4 vCPUs, summing to 34 s.", "Its runs, timed or not, include those on the perfect crystal, and the semilocal search for the defect's structures."]}}